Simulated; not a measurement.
{"formula": "C17H15ClO", "space_group": "P-1", "property": "electric field gradients and quadrupole couplings", "method": {"name": "r²SCAN+rVV10", "program": "dft", "known_error": "In our tests on 74 crystals, 83 quadrupole couplings of various elements lay typically 10% from the measured ones, and within 25% four times in five, though small ones can be far off."}, "notes": ["The gradients are for atoms at rest. Vzz is the tensor's principal value of largest size. A coupling is the size of eQVzz/h, for the isotope's tabulated quadrupole moment Q (Stone, IAEA, INDC(NDS)-0833, 2021). A site's number counts its element's sites in the structure's order.", "Our tests had no ²H. Where water or a CH₃, NH₃ or NH₄ group turns, a measured coupling is an average, and can be far smaller.", "The remaining notes are on the crystal's structure and ground state.", "In a crystal of molecules, the gap in r²SCAN+rVV10 was typically 35 to 45% narrower than by G₀W₀ in our tests."], "caution": "Some of these results are doubtful; see the notes after them.", "structure": {"cell": {"a": 5.825, "b": 7.41, "c": 15.331, "alpha": 99.82, "beta": 99.15, "gamma": 96.08}, "sites": [["C", "2i", 0.0007, 0.1815, 0.1292], ["C", "2i", 0.0348, 0.2194, 0.0395], ["C", "2i", 0.0391, 0.8931, 0.7028], ["C", "2i", 0.1536, 0.7332, 0.1069], ["C", "2i", 0.1682, 0.7423, 0.0208], ["C", "2i", 0.1792, 0.1782, 0.2827], ["C", "2i", 0.1722, 0.4619, 0.6196], ["C", "2i", 0.1974, 0.2133, 0.198], ["C", "2i", 0.2168, 0.8888, 0.854], ["C", "2i", 0.2369, 0.9283, 0.77], ["C", "2i", 0.3012, 0.7176, 0.264], ["C", "2i", 0.3101, 0.4328, 0.7798], ["C", "2i", 0.3307, 0.6871, 0.1738], ["C", "2i", 0.3416, 0.4043, 0.6902], ["C", "2i", 0.4278, 0.7156, 0.4281], ["C", "2i", 0.4625, 0.6763, 0.3323], ["C", "2i", 0.4687, 0.3872, 0.8471], ["H", "2i", -0.0091, 0.7646, 0.1287], ["H", "2i", 0.0209, 0.5071, 0.6463], ["H", "2i", 0.1105, 0.3501, 0.5613], ["H", "2i", 0.1474, 0.7767, 0.2808], ["H", "2i", 0.1579, 0.4941, 0.7966], ["H", "2i", 0.2552, 0.5771, 0.5941], ["H", "2i", 0.3306, 0.2048, 0.3366], ["H", "2i", 0.3944, 0.5876, 0.4535], ["H", "2i", 0.3281, 0.7218, -0.0052], ["H", "2i", 0.3646, 0.2684, 0.1841], ["H", "2i", 0.3715, 0.9168, 0.9066], ["H", "2i", 0.4031, 0.987, 0.7568], ["H", "2i", 0.416, 0.203, 0.5278], ["H", "2i", 0.2796, 0.7918, 0.4348], ["H", "2i", 0.4378, 0.4098, 0.9158], ["O", "2i", 0.2312, 0.2199, 0.019], ["Cl", "2i", 0.0661, 0.939, 0.5971]], "relaxed_in": "r²SCAN+rVV10", "starting_structure": "a measured one from the Crystallography Open Database"}, "values": {"sites": {"C1": {"Vzz_1e21_V_per_m2": 2.55, "asymmetry": 0.22}, "C2": {"Vzz_1e21_V_per_m2": 4.44, "asymmetry": 0.21}, "C3": {"Vzz_1e21_V_per_m2": -3.79, "asymmetry": 0.65}, "C4": {"Vzz_1e21_V_per_m2": 4.16, "asymmetry": 0.29}, "C5": {"Vzz_1e21_V_per_m2": 2.23, "asymmetry": 0.48}, "C6": {"Vzz_1e21_V_per_m2": 2.3, "asymmetry": 0.36}, "C7": {"Vzz_1e21_V_per_m2": 0.55, "asymmetry": 0.92}, "C8": {"Vzz_1e21_V_per_m2": 3.54, "asymmetry": 0.12}, "C9": {"Vzz_1e21_V_per_m2": 3.44, "asymmetry": 0.08}, "C10": {"Vzz_1e21_V_per_m2": 2.55, "asymmetry": 0.29}, "C11": {"Vzz_1e21_V_per_m2": 2.83, "asymmetry": 0.21}, "C12": {"Vzz_1e21_V_per_m2": 2.81, "asymmetry": 0.19}, "C13": {"Vzz_1e21_V_per_m2": 2.57, "asymmetry": 0.28}, "C14": {"Vzz_1e21_V_per_m2": 3.02, "asymmetry": 0.3}, "C15": {"Vzz_1e21_V_per_m2": 0.55, "asymmetry": 0.99}, "C16": {"Vzz_1e21_V_per_m2": 2.7, "asymmetry": 0.37}, "C17": {"Vzz_1e21_V_per_m2": 3.11, "asymmetry": 0.1}, "H1": {"Vzz_1e21_V_per_m2": 2.74, "asymmetry": 0.03, "isotope": "2H", "quadrupole_coupling_size_MHz": 0.189, "highest_NQR_line_MHz": 0.143}, "H2": {"Vzz_1e21_V_per_m2": 2.8, "asymmetry": 0.03, "isotope": "2H", "quadrupole_coupling_size_MHz": 0.194, "highest_NQR_line_MHz": 0.147}, "H3": {"Vzz_1e21_V_per_m2": 2.77, "asymmetry": 0.03, "isotope": "2H", "quadrupole_coupling_size_MHz": 0.192, "highest_NQR_line_MHz": 0.145}, "H4": {"Vzz_1e21_V_per_m2": 2.84, "asymmetry": 0.07, "isotope": "2H", "quadrupole_coupling_size_MHz": 0.196, "highest_NQR_line_MHz": 0.151}, "H5": {"Vzz_1e21_V_per_m2": 2.84, "asymmetry": 0.07, "isotope": "2H", "quadrupole_coupling_size_MHz": 0.197, "highest_NQR_line_MHz": 0.151}, "H6": {"Vzz_1e21_V_per_m2": 2.77, "asymmetry": 0.02, "isotope": "2H", "quadrupole_coupling_size_MHz": 0.192, "highest_NQR_line_MHz": 0.145}, "H7": {"Vzz_1e21_V_per_m2": 2.89, "asymmetry": 0.07, "isotope": "2H", "quadrupole_coupling_size_MHz": 0.2, "highest_NQR_line_MHz": 0.153}, "H8": {"Vzz_1e21_V_per_m2": 2.78, "asymmetry": 0.02, "isotope": "2H", "quadrupole_coupling_size_MHz": 0.192, "highest_NQR_line_MHz": 0.145}, "H9": {"Vzz_1e21_V_per_m2": 2.8, "asymmetry": 0.08, "isotope": "2H", "quadrupole_coupling_size_MHz": 0.194, "highest_NQR_line_MHz": 0.149}, "H10": {"Vzz_1e21_V_per_m2": 2.83, "asymmetry": 0.04, "isotope": "2H", "quadrupole_coupling_size_MHz": 0.196, "highest_NQR_line_MHz": 0.149}, "H11": {"Vzz_1e21_V_per_m2": 2.79, "asymmetry": 0.07, "isotope": "2H", "quadrupole_coupling_size_MHz": 0.193, "highest_NQR_line_MHz": 0.148}, "H12": {"Vzz_1e21_V_per_m2": 2.86, "asymmetry": 0.07, "isotope": "2H", "quadrupole_coupling_size_MHz": 0.197, "highest_NQR_line_MHz": 0.151}, "H13": {"Vzz_1e21_V_per_m2": 2.77, "asymmetry": 0.03, "isotope": "2H", "quadrupole_coupling_size_MHz": 0.191, "highest_NQR_line_MHz": 0.145}, "H14": {"Vzz_1e21_V_per_m2": 2.82, "asymmetry": 0.03, "isotope": "2H", "quadrupole_coupling_size_MHz": 0.195, "highest_NQR_line_MHz": 0.148}, "H15": {"Vzz_1e21_V_per_m2": 2.84, "asymmetry": 0.08, "isotope": "2H", "quadrupole_coupling_size_MHz": 0.197, "highest_NQR_line_MHz": 0.151}, "O": {"Vzz_1e21_V_per_m2": -17.3, "asymmetry": 0.13, "isotope": "17O", "quadrupole_coupling_size_MHz": 10.7, "highest_NQR_line_MHz": 3.2}, "Cl": {"Vzz_1e21_V_per_m2": 33.9, "asymmetry": 0.13, "Vzz_axis": "towards a neighbouring C", "isotope": "35Cl", "quadrupole_coupling_size_MHz": 67.0, "highest_NQR_line_MHz": 33.6}}}, "ground_state": {"method": "r²SCAN+rVV10", "program": "dft", "energy_above_hull_meV_per_atom": 170, "magnetic_order": "none"}, "notes_on_the_results": {"notes": ["By Löwdin's projections, Cl's p orbital along the axis of Vzz holds 1.29 electrons, and the two across it 1.93 each on average. These counts move charge from anions to cations, so they compare only between sites with like neighbours, and to about 0.03 electron. In our tests such counts followed large changes of a gradient, but not always those of about 10%.", "Where the asymmetry is near 1, Vzz's sign and axis say little.", "The remaining notes are on the crystal's structure and ground state.", "Its volume ends 8% smaller than in the measured structure from which it began. The calculation leaves out thermal and zero-point expansion."]}, "run_times": {"this_property": ["r²SCAN+rVV10 single point with electric field gradients (68 atoms, 72 k-points): 26 s on 16 vCPUs (AMD EPYC).", "r²SCAN+rVV10 single point (68 atoms, 72 k-points): 48 s on 16 vCPUs (AMD EPYC).", "Together these used 20 vCPU-minutes."]}}